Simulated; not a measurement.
{"material": "amorphous Ge₂₄As₁₅S₃₂Te₂₉", "nominal_atomic_percent": {"As": 15.0, "Ge": 24.0, "S": 32.0, "Te": 29.0}, "how_its_cells_were_made": "A learned potential (a NEP) cooled 6 melts of about 100 atoms (starting temperature 1200 K) at 0.7 K/ps, under 0.3 GPa, and another, PET-MAD, annealed them. VASP, in r²SCAN+rVV10 without spin, then relaxed each glass's atoms and volume at 0 K. The melts were cooled under a load, which was chosen to bring six trial glasses near their measured densities. So fast a quench leaves more disorder than a real glass has, and the composition may really crystallise or unmix.", "cell": "Number 4 of 6. One cell's values scatter about the glass's.", "atoms_in_the_cell": {"As": 16, "Ge": 24, "S": 32, "Te": 29}, "structure": {"method": "A learned potential's quench, last relaxed in r²SCAN+rVV10 by our DFT code.", "cubic_cell_side_angstrom": 14.487, "positions_angstrom": {"As": [[7.87, 1.77, 8.63], [2.53, 9.79, 11.28], [13.24, 10.63, 0.97], [14.11, 8.28, 1.48], [5.59, 0.44, 6.84], [11.46, 9.67, 9.58], [6.17, 8.72, 1.98], [1.75, 11.14, 13.14], [4.64, 11.04, 10.86], [7.9, 8.14, 5.86], [0.9, 10.9, 9.74], [9.2, 6.64, 4.42], [6.23, 10.91, 3.23], [9.17, 0.31, 7.05], [1.74, 5.62, 14.03], [3.83, 12.43, 8.87]], "Ge": [[13.99, 10.15, 13.16], [3.78, 5.35, 9.29], [11.98, 9.49, 5.63], [11.83, 6.82, 11.85], [5.95, 7.99, 8.84], [2.6, 2.27, 7.94], [7.43, 4.95, 4.04], [14.04, 3.89, 2.76], [5.23, 11.39, 7.02], [13.33, 12.09, 4.86], [0.31, 0.17, 2.59], [2.94, 2.78, 11.43], [8.15, 0.56, 2.12], [11.73, 6.41, 8.26], [9.35, 13.72, 10.36], [13.1, 7.45, 4.82], [6.0, 12.21, 0.02], [11.4, 0.52, 3.48], [9.1, 2.81, 1.7], [9.24, 4.84, 13.14], [6.96, 5.87, 11.28], [11.02, 11.94, 12.79], [1.2, 2.2, 14.42], [6.04, 1.9, 4.86]], "S": [[6.11, 0.7, 2.96], [3.74, 7.53, 8.68], [13.84, 3.2, 0.51], [9.52, 12.97, 8.27], [4.55, 2.54, 12.87], [5.74, 4.53, 9.94], [9.65, 2.81, 14.01], [13.52, 10.79, 6.68], [0.99, 2.0, 12.19], [2.27, 4.88, 10.86], [10.35, 8.29, 10.95], [10.83, 6.3, 13.8], [3.74, 1.56, 9.74], [6.69, 10.02, 8.21], [0.53, 1.97, 3.82], [11.54, 14.01, 13.3], [12.74, 11.14, 11.52], [1.58, 0.16, 0.74], [3.34, 4.32, 7.35], [13.03, 8.36, 8.77], [4.83, 12.16, 1.92], [7.14, 5.63, 13.5], [2.35, 10.99, 8.0], [7.84, 3.14, 5.33], [9.51, 13.82, 3.39], [6.44, 8.01, 11.02], [12.71, 14.2, 1.88], [7.49, 0.49, 10.42], [9.17, 11.82, 11.52], [7.5, 4.33, 1.89], [11.78, 10.86, 3.82], [6.47, 13.03, 6.0]], "Te": [[1.3, 13.31, 10.64], [9.19, 4.83, 10.56], [12.64, 4.85, 10.38], [10.71, 10.38, 0.32], [4.42, 10.02, 4.91], [1.82, 5.53, 2.16], [0.06, 2.29, 8.49], [5.02, 5.8, 4.27], [12.3, 14.29, 5.79], [10.51, 2.17, 8.38], [9.75, 9.71, 6.97], [7.42, 6.27, 7.6], [4.57, 13.09, 12.48], [0.7, 8.7, 3.87], [3.03, 0.38, 6.14], [8.77, 8.16, 2.34], [14.21, 7.7, 12.35], [6.88, 9.75, 14.15], [12.05, 6.9, 2.51], [1.14, 12.45, 3.7], [3.89, 3.24, 4.24], [11.37, 0.67, 11.06], [13.59, 5.54, 6.44], [7.72, 14.13, 14.25], [14.42, 14.08, 8.31], [2.71, 9.53, 0.58], [3.41, 3.71, 0.39], [3.68, 7.39, 13.69], [11.07, 3.1, 3.37]]}}, "density": {"method": "The volume that VASP's r²SCAN+rVV10 gave after the learned potential's quench.", "known_error": "It was about 4% under the measured density in 32 chalcogenide glasses and films.", "g_per_cm3": 4.19}, "thermal_conductivity": {"method": "Calculated by the harmonic theory of Allen and Feldman, in r²SCAN+rVV10 without spin, by our plane-wave PAW DFT code. That relaxed the cell's atoms again at its volume, to 0.003 eV/Å, and found its force constants by perturbation theory, at 300 eV and Γ. They were interpolated to 4×4×4 wavevectors, with the long-ranged forces of the Born charges. A mode's diffusivity sums its couplings to the others by the heat flux, and we gave that sum's delta function a Gaussian's standard deviation of 0.47 meV, which is four spacings of the lower half of the modes. The modes have Bose–Einstein statistics, and the structure is frozen at every temperature. Anharmonicity, the long free paths of sound waves, any electrons' heat and a film's interfaces are left out.", "known_error": "It usually reads low, and it failed its check on changes. For about 35 chalcogenide glasses and films at room temperature, it gave a median of about 0.75 of the measured value, and 0.6 to 1.15 for eight in ten. Most bulk selenides read about 0.7, as did Ge₂Sb₂Te₅, the best-measured film, while one laboratory's films and two Te-rich glasses mostly read high. It followed the changes among bulk Ge–Ga–Se glasses, but among like tellurides it did worse than assuming none. Other temperatures are unchecked, and many such glasses soften or crystallise below 600 K.", "at_300_k_w_per_m_k": 0.14, "along_x_y_and_z_at_300_k_w_per_m_k": [0.119, 0.142, 0.158], "by_temperature_w_per_m_k": {"100 K": 0.125, "150 K": 0.133, "200 K": 0.136, "250 K": 0.138, "300 K": 0.14, "400 K": 0.141, "500 K": 0.142, "600 K": 0.142}}, "dielectric_response": {"method": "Perturbation theory in r²SCAN+rVV10 by our DFT code, on one shifted k-point, with the ions' part from the harmonic modes at Γ. One soft mode can dominate that part in a cell.", "known_error": "These weren't checked against measurements, and defect levels in a quenched cell's gap can inflate them. In 99 chalcogenide cells the electronic constant was a median 6% above that of a method in VASP, and the static one 9%. In this cell, the program warned that the k-points may be too few for this response.", "electronic_dielectric_constant": 8.49, "static_dielectric_constant": 12.5, "mean_born_charges_e": {"As": 0.83, "Ge": 2.35, "S": -1.65, "Te": -0.58}}, "run_times": ["r²SCAN+rVV10 relaxation, perturbation theory with a field and Allen–Feldman sums in our DFT code (101 atoms): 846 s on 16 vCPUs (AMD EPYC)."]}